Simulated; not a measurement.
{"formula": "Cu2Sb", "space_group": "P4/nmm", "property": "pair of antisites", "of": {"defect": "Cu and Sb on each other's sites", "charge": 0}, "method": {"name": "r²SCAN supercell, relaxed in a fixed cell", "program": "dft", "known_error": "It wasn't checked against measurement; in our tests larger cells changed it by up to 0.52 eV, and may change it by more where the two atoms aren't neighbours or leave their sites."}, "notes": ["Two nearby atoms of unlike elements, from among Cu and Sb, were exchanged in a supercell of 48 atoms that repeats every 10.0 Å, and all atoms were relaxed in the fixed cell.", "An element's sites are numbered in the order in which the structure lists them.", "The values leave out spin–orbit coupling."], "structure": {"origin_choice": 2, "cell": {"a": 3.999, "c": 6.057}, "sites": [["Cu", "2a", 0.75, 0.25, 0], ["Cu", "2c", 0.25, 0.25, 0.2654], ["Sb", "2c", 0.25, 0.25, 0.7016]], "relaxed_in": "r²SCAN", "starting_structure": "a measured one from the Crystallography Open Database"}, "values": {"energy_to_exchange_two_nearby_atoms_eV": 1.41}, "ground_state": {"method": "r²SCAN", "program": "dft", "energy_above_hull_meV_per_atom": 31, "magnetic_order": "none"}, "notes_on_the_results": {"notes": ["The cheapest pair that stays exchanged is Cu2–Sb (2.64 Å), whose exchange takes 1.41 eV.", "The mean distance to the atoms that were nearest to each site goes from 2.69 to 2.94 Å with Sb on Cu2's site (5 Cu and 4 Sb, which end at 2.56 to 3.01 Å) and from 2.75 to 2.55 Å with Cu on Sb's site (8 Cu and 1 Sb, which end at 2.47 to 2.62 Å). The distances that shorten by 0.4 Å or more, to under 3.6 Å, are 1 Cu–Cu from 3.42 to 2.88 Å and 4 Cu–Sb from 4.01 to 3.44 Å.", "A learned potential (PET-OMat) gave DFT its first guesses, and found no other low minimum by pushing the atoms around this pair, leaving aside any in which it goes back. Also relaxed: Cu1–Sb (4.82 Å), 1.30 eV higher; Cu1–Sb (4.70 Å), 1.45 eV higher. Cu1–Sb (2.70 Å) and Cu2–Sb (2.83 Å) don't count, since on relaxing one of the two atoms goes back to its own site. But the exchange of Cu1–Sb (2.70 Å) then leaves another defect, with an atom of Cu 2.4 Å from the nearest Cu site. That takes only about 0.7 eV, on the relaxation's k-points and with no further check, so the crystal may disorder more easily than its swap suggests."]}, "run_times": {"this_property": ["The learned potential PET-OMat, relaxations of a supercell with an antisite pair, 2 runs (48 atoms): 41 s (2 defect positions) and 42 s (3 defect positions) on 16 vCPUs (AMD EPYC).", "r²SCAN relaxation in a fixed cell, 4 runs (48 atoms, 3×3×3 k-mesh): from 76 s (5 steps) to 26 min (9 steps) on 4 vCPUs, summing to 40 min.", "r²SCAN relaxation in a fixed cell, 2 runs (48 atoms, 3×3×3 k-mesh, 5 steps): 59 s to 2.5 min each on 16 vCPUs.", "r²SCAN relaxation in a fixed cell (48 atoms, 3×3×3 k-mesh, 4 steps): 6 s on one H100 GPU.", "r²SCAN single point, 8 runs (48 atoms): from 51 s (3×3×3 k-mesh, spin-polarised) to 6.1 min (192 k-points) on 16 vCPUs, summing to 16 min.", "r²SCAN single point, 7 runs: from 10 s (6 atoms, 216 k-points) to 12 min (48 atoms, 192 k-points) on 4 vCPUs, summing to 32 min.", "Together these used 10 vCPU-hours and 6 s of an H100.", "Its runs, timed or not, include those on the perfect crystal."]}}